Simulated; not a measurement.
{"formula": "La5InS8", "space_group": "I-4", "property": "elastic stiffness", "method": {"name": "r²SCAN, from the stresses under strains of about 1% with the atoms relaxed, at 0 K", "program": "dft", "known_error": "In our tests of r²SCAN on semiconductors and insulators without moments, the bulk modulus was typically 6% from the measured one (167 crystals), and the shear modulus 4%, mostly too high (57)."}, "notes": ["The constants are the independent ones, in Voigt's notation, with x along a and y in the plane of a and b.", "The first three moduli are a polycrystal's, as Hill's means of Reuss's and Voigt's bounds, and they give the sound speeds and the Debye temperature. The hydrostatic bulk modulus is a single crystal's, in the limit of zero pressure. The minimum conductivity is Cahill's estimate of what vibrations alone would carry in the same solid fully disordered, at high temperature, and isn't the crystal's.", "An elastically stable crystal can still have unstable vibrations."], "structure": {"cell": {"a": 8.864, "c": 8.732}, "sites": [["La", "2a", 0, 0, 0], ["La", "8g", 0.1342, 0.248, 0.6198], ["In", "2c", 0, 0.5, 0.25], ["S", "8g", 0.0745, 0.3166, 0.9371], ["S", "8g", 0.0768, 0.1645, 0.3015]], "relaxed_in": "r²SCAN", "starting_structure": "a calculated one from the Alexandria database"}, "values": {"bulk_modulus_GPa": 66.3, "shear_modulus_GPa": 29.3, "young_modulus_GPa": 76.6, "poisson_ratio": 0.31, "elastically_stable": true, "elastic_constants_GPa": {"C11": 119, "C12": 34.8, "C13": 39.8, "C33": 131, "C44": 27.5, "C66": 17.7, "C16": 8.2}, "density_g_per_cm3": 5.16, "hydrostatic_bulk_modulus_GPa": 66.1, "bulk_modulus_bounds_GPa": [66.1, 66.4], "shear_modulus_bounds_GPa": [27.1, 31.5], "universal_anisotropy_index": 0.82, "bulk_over_shear_modulus": 2.26, "young_moduli_along_x_y_z_GPa": [96.1, 96.1, 111], "linear_compressibilities_along_x_y_z_per_TPa": [5.38, 5.38, 4.35], "longitudinal_sound_speed_km_per_s": 4.52, "transverse_sound_speed_km_per_s": 2.38, "mean_sound_speed_km_per_s": 2.66, "debye_temperature_K": 273, "minimum_lattice_thermal_conductivity_W_per_m_K": 0.61}, "ground_state": {"method": "r²SCAN", "program": "dft", "energy_above_hull_meV_per_atom": 38, "magnetic_order": "none"}, "notes_on_the_results": {"notes": ["The remaining notes are on the crystal's structure and ground state.", "At its size, the gap in r²SCAN is typically 20 to 40% too narrow, by our tests, and can be under half the real one."]}, "run_times": {"this_property": ["r²SCAN relaxation in a fixed cell for the elastic constants, 5 runs (14 atoms, 4×4×4 k-mesh): from 8 s (2 steps) to 33 s (5 steps) on 16 vCPUs (AMD EPYC), summing to 1.9 min."]}}